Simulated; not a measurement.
{"step": "SiCl* + H* → HCl* + Si*", "face": "PtSi(011)", "about": "Part of a network of reactions for the thermal atomic layer deposition of PtSi on itself. The slab was cut from the crystal at rev-vdW-DF2's lattice (a = 5.657, b = 3.626, c = 5.967 Å), and is 8.2 Å thick, with its lowest 50% of atoms held and Si outermost. In rev-vdW-DF2 it had the lowest surface energy of 37 endings of 9 low-index faces that aren't polar, each in its smallest cell, at chemical potentials midway between those of the film's equilibria with its two neighbouring solids. In rev-vdW-DF2's tests of this slab with Cl, CO and an adatom, a finer k-mesh than the energies' moved an energy of adsorption by up to 0.02 eV (1.4%), and more held layers by 0.11 eV (9.7%), where the percentages are of those energies' mean size.", "method": "Plane-wave PAW DFT in our DFT code. rev-vdW-DF2 made the structures and vibrations, from starts that learned potentials proposed, and r²SCAN+rVV10, optB88-vdW and RPBE are single points on those structures. optB88-vdW is close kin to rev-vdW-DF2, so their agreement shows little, and RPBE has no dispersion, so it binds large fragments too weakly. A star marks what is adsorbed. Each fragment is alone in its cell on a clean face, where a film that grows is crowded and rough. Energies are electronic, with no zero-point energy unless they say so. The slab is Pt48Si48, with its lowest 48 atoms held, in a cell of 1.58 nm² by 25 Å, with a dipole correction. Its k-mesh is 2×2 shifted for structures and 2×2 shifted for energies, which are extrapolated from a Gaussian smearing of 0.2 eV. Each energy had a search for lower electronic states. rev-vdW-DF2's also tested for a magnet, and the other methods have spin only where it found one. Wavenumbers are with the slab held still, so by the reduced mass the stretch of a bond to one of its atoms is too low, by up to about half where that atom is much the lighter. Reactants and products are each at their lowest found, and apart, from runs that aren't among those timed here. Atoms count as bonded within 1.22 times the sum of their covalent radii plus 0.1 Å, and hollows of different stacking aren't told apart.", "search": "The learned potential PET-MAD began 18 scans and 40 guesses with the bonds half made, and refined the lowest, which it also tried at 24 other places. Another learned potential climbed from 32 copies of the lowest tops. DFT tried 3 of the lowest paths, and a lower one may exist. Moves between sites and conformers are taken to be faster than the step. One calculator jumped between all these structures, which is the likely cause of any warning on its trajectory's energy.", "known_errors": ["Against 15 barriers of small molecules on Ru, Rh, Ir and NiAl, derived from measurements (three are those of functionals that match molecular beams, one of them RPBE), the mean absolute error was 0.41 eV (46% of the mean size) in rev-vdW-DF2, 0.50 (55%) in r²SCAN+rVV10, 0.35 (39%) in optB88-vdW and 0.16 (18%) in RPBE. On average rev-vdW-DF2 put the 7 from the gas 0.56 eV (77%) too low, the 5 splittings on the surface 0.29 eV (31%) too low and the 3 recombinations 0.28 eV (22%) too high. In rev-vdW-DF2, 29 differences between them of over 0.2 eV (0.87 on average) were 58% off, and 86% had the right sign. So rev-vdW-DF2 missed our pass mark (0.2 eV and 25%, with differences under 50% off and 85% right in sign). RPBE met it. Trends between faces are barely tested. No measured case had a halogen, a precursor or a large ligand, or was on Mo or a silicide.", "A random 162 steps were searched again on PET-MAD alone, about three times as hard and from another seed. In rev-vdW-DF2 its top was over 0.1 eV lower (about 14% of a typical barrier) in 24, and that much higher in 11. Only 10 of the lower ones were converged saddles that lead to the products, and those were at most 0.5 eV lower.", "As a test of the program alone, VASP made r²SCAN+rVV10 single points on the same structures for 1099 steps of smaller fragments without spin. Its barriers differed from our DFT code's by a mean 0.004 eV (0.6% of their mean size), and by at most 0.03."], "outcome": "The top is a saddle that was converged on DFT's forces, with a negative curvature along its mode. DFT relaxations from its two sides gave the structures before and after it. Those could stop at 0.05 eV/Å, so either may be a shelf and no true minimum.", "top_above_the_reactants_eV": {"rev-vdW-DF2": 1.84, "r²SCAN+rVV10": 2.03, "optB88-vdW": 1.92, "RPBE": 1.91, "range": "0.19 eV, 10% of their mean size (0.19 eV without RPBE)"}, "reaction_energy_eV": {"rev-vdW-DF2": 1.69, "r²SCAN+rVV10": 1.82, "optB88-vdW": 1.71, "RPBE": 1.59, "range": "0.23 eV, 14% of their mean size (0.13 eV without RPBE)", "signs": "agree"}, "rates": {"about": "By transition-state theory, at kT/h over the highest in free energy of the top and the two sides, with no tunnelling, diffusion or count of equivalent paths. Where two fragments meet, a constant is per site, and is to be multiplied by both coverages. The adsorbate's atoms vibrate harmonically on a rigid slab, with imaginary modes and those under 50 cm⁻¹ raised to that, which understates the entropy of what is loosely bound.", "°C": [200, 300, 400], "forward": {"rev-vdW-DF2_zero_point_change_to_the_top_eV": -0.13, "rev-vdW-DF2_prefactor_over_the_top_at_300_°C_per_s": "9.9e+12", "log10_rate_constant_per_s": {"rev-vdW-DF2": [-5.3, -2.1, 0.2], "r²SCAN+rVV10": [-7.3, -3.7, -1.1], "optB88-vdW": [-6.1, -2.7, -0.3], "RPBE": [-6.1, -2.7, -0.3], "range": [2.0, 1.6, 1.3], "range_without_RPBE": [2.0, 1.6, 1.3]}}, "backward": {"rev-vdW-DF2_zero_point_change_to_the_top_eV": -0.09, "rev-vdW-DF2_prefactor_over_the_top_at_300_°C_per_s": "4.2e+11", "log10_rate_constant_per_s": {"rev-vdW-DF2": [10.9, 11.0, 11.1], "r²SCAN+rVV10": [10.3, 10.5, 10.7], "optB88-vdW": [10.4, 10.6, 10.8], "RPBE": [9.2, 9.6, 9.9], "range": [1.7, 1.4, 1.2], "range_without_RPBE": [0.6, 0.5, 0.4]}}}, "in_rev-vdW-DF2": {"apart": {"SiCl*": "Si to 2 Pt and 1 Si", "H*": "H to 1 Si", "HCl*": "no bond to the slab", "Si*": "Si to 1 Pt and 2 Si"}, "along_the_path": {"before": {"eV_against_the_top_on_the_structures_mesh": -0.79, "parting_Si1–Cl2_Å": 2.08, "forming_Cl2–H3_Å": 2.92, "bonded": "Si to 1 Pt and 2 Si; H to 1 Pt"}, "top": {"eV_against_the_top_on_the_structures_mesh": 0.0, "parting_Si1–Cl2_Å": 2.55, "forming_Cl2–H3_Å": 1.5, "bonded": "Si to 1 Pt and 2 Si; H to 1 Pt"}, "after": {"eV_against_the_top_on_the_structures_mesh": -0.19, "parting_Si1–Cl2_Å": 3.85, "forming_Cl2–H3_Å": 1.31, "bonded": "Si to 1 Pt and 2 Si"}}, "at_the_top": {"bonds_to_the_slab_Å": {"Si1–Si(s)": [2.36, 2.45], "Si1–Pt(s)": [2.62], "H3–Pt(s)": [1.96]}, "own_bonds_Å": {"Si1–Cl2": 2.55, "Cl2–H3": 1.5}, "bader_charge_e": 0.29, "bader_charges_e": {"Si1": 0.48, "Cl2": -0.42, "H3": 0.23}, "work_function_eV": {"clean": 5.07, "with_it": 5.02}, "d_band_centre_of_the_bonded_atoms_when_clean_eV": -3.4, "largest_move_of_a_slab_atom_Å": 0.09, "wavenumbers_cm-1": "369i 37 95 173 209 281 438 564 634", "structure_Å": "Si1 0.00 0.00 1.36; Cl2 -2.10 1.07 2.33; H3 -2.71 1.29 0.98; Pt(s) -0.46 0.60 -1.15; Si(s) -0.66 -1.77 -0.05; Si(s) 1.82 0.83 -0.05; Pt(s) -3.27 1.50 -0.89"}}, "run_times": ["a search for a fragment's poses with the learned potential PET-MAD (98 atoms): 130 s on 16 vCPUs (AMD EPYC).", "a search for a step's saddles with the learned potential PET-MAD (99 atoms): 2,050 s on 16 vCPUs (Intel Xeon).", "rev-vdW-DF2 search for a saddle and its ends in our DFT code, with the learned potential PET-MAD choosing the steps, 2 runs (99 atoms): 254 to 2,164 s each on 16 vCPUs (AMD EPYC).", "rev-vdW-DF2 relaxation of a slab in our DFT code (96 atoms): 43 s on 16 vCPUs (AMD EPYC).", "rev-vdW-DF2 single point on a slab in our DFT code, with a search for lower electronic states, 3 runs (96 to 99 atoms): 25 to 337 s each on 16 vCPUs (AMD EPYC).", "r²SCAN+rVV10 single point on a slab in our DFT code, with a search for lower electronic states, 2 runs (96 to 99 atoms): 137 to 370 s each on 16 vCPUs (AMD EPYC, Intel Xeon).", "optB88-vdW single point on a slab in our DFT code, with a search for lower electronic states, 2 runs (96 to 99 atoms): 42 to 116 s each on 16 vCPUs (AMD EPYC, Intel Xeon).", "RPBE single point on a slab in our DFT code, with a search for lower electronic states, 2 runs (96 to 99 atoms): 25 to 66 s each on 16 vCPUs (AMD EPYC, Intel Xeon).", "searches for saddles and their ends with a learned potential, and not DFT (99 atoms): 11 s on one shared H100.", "rev-vdW-DF2 force constants of an adsorbate by finite differences in our DFT code (99 atoms): 697 s on 16 vCPUs (Intel Xeon)."]}